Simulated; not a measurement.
{"formula": "CdAlBiTe", "space_group": "R3m", "property": "shifts of the vibrations at Γ with pressure", "method": {"name": "harmonic modes at Γ, from force constants by displacements in r²SCAN+rVV10, in cells with 2% less and more volume, with the shape and atoms relaxed", "program": "The DFT code, with our own scripts for the modes and their slopes", "known_error": "In our tests on 14 insulators without moments, half of 62 measured slopes, all under 10 cm⁻¹ per GPa, were met within 0.4, and nine in ten within 1.1."}, "notes": ["A Grüneisen parameter is −d ln ν/d ln V, and a slope is that times the frequency over the bulk modulus, both at zero pressure and 0 K.", "Under 50 cm⁻¹ neither a Grüneisen parameter nor a slope counts as a value, since a small error in the forces can change them much.", "In our tests, two codes' Grüneisen parameters differed by up to 0.15 for lines above 170 cm⁻¹, and mostly by up to 0.4 for those from 90 to 150, and none under 90 was compared. For a line near 90 cm⁻¹ that pressure softens fast, they were −5.9 and −4.4.", "Polar modes are taken at their transverse frequencies.", "The vibrations are calculated without spin–orbit coupling, which can shift them with such heavy atoms.", "The remaining notes are on the crystal's structure and ground state.", "Without spin–orbit coupling, the gap in r²SCAN+rVV10 of a compound of Pb, Bi or Po can be far wider than the real one, as it is in PbTe and Bi₂Te₃.", "With spin–orbit coupling a gap in r²SCAN+rVV10 is usually too narrow, so it needn't be nearer the real one than the gap without."], "values": {"highest_mode_slope_cm-1_per_GPa": 7.2, "highest_mode_gruneisen_parameter": 1.06, "least_gruneisen_parameter_of_modes_from_50_cm-1": 0.9, "modes": [{"frequency_cm-1": 31, "symmetry": "E", "allowed_in": "Raman and infrared", "gruneisen_parameter": null, "slope_cm-1_per_GPa": null, "kinetic_energy_and_motion": "Bi 45%, Cd 28%, Te 22%"}, {"frequency_cm-1": 116, "symmetry": "A1", "allowed_in": "Raman and infrared", "gruneisen_parameter": 0.9, "slope_cm-1_per_GPa": 2.5, "kinetic_energy_and_motion": "Te 65%, Bi 25%"}, {"frequency_cm-1": 138, "symmetry": "E", "allowed_in": "Raman and infrared", "gruneisen_parameter": 1.8, "slope_cm-1_per_GPa": 5.5, "kinetic_energy_and_motion": "Te 51%, Cd 48%"}, {"frequency_cm-1": 142, "symmetry": "A1", "allowed_in": "Raman and infrared", "gruneisen_parameter": 1.6, "slope_cm-1_per_GPa": 5.1, "kinetic_energy_and_motion": "Cd 70%, Bi 30%"}, {"frequency_cm-1": 282, "symmetry": "E", "allowed_in": "Raman and infrared", "gruneisen_parameter": 1.33, "slope_cm-1_per_GPa": 8.5, "kinetic_energy_and_motion": "Al 89%; stretches Al–Bi"}, {"frequency_cm-1": 301, "symmetry": "A1", "allowed_in": "Raman and infrared", "gruneisen_parameter": 1.06, "slope_cm-1_per_GPa": 7.2, "kinetic_energy_and_motion": "Al 91%; stretches Al–Te"}], "bulk_modulus_GPa": 44, "percent_change_of_axes_for_1_percent_of_volume": {"a": 0.35, "c": 0.3}}, "structure": {"cell": {"a": 4.523, "c": 22.387}, "sites": [["Cd", "3a", 0, 0, 0], ["Al", "3a", 0, 0, 0.4989], ["Bi", "3a", 0, 0, 0.1271], ["Te", "3a", 0, 0, 0.6175]], "relaxed_in": "r²SCAN+rVV10", "starting_structure": "a calculated one, made by putting other elements into a structure from the Materials Project or the Crystallography Open Database and relaxing it with the learned potential PET-OMat"}, "ground_state": {"method": "r²SCAN+rVV10", "program": "dft", "energy_above_hull_meV_per_atom": 12, "magnetic_order": "none"}, "notes_on_the_results": {"notes": ["A separate calculation of its harmonic spectrum, by frozen waves, found no imaginary mode at its own wavevectors."]}, "run_times": {"this_property": ["r²SCAN+rVV10 relaxation in a fixed cell, 5 runs (4 atoms, 256 k-points): from 9 s (1 step) to 21 s (5 steps) on 4 vCPUs (AMD EPYC), summing to 71 s.", "r²SCAN+rVV10 finite-difference Γ-point phonons with their ground state, 4 runs (4 atoms): from 21 s (256 k-points) to 79 s (1,323 k-points) on 16 vCPUs (AMD EPYC), summing to 3.6 min.", "Together these used 63 vCPU-minutes."]}}